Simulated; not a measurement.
{"formula": "Mg3FeCr8O16", "space_group": "P1", "property": "magnetic ground state among collinear orders", "method": {"name": "r²SCAN+U (U = 2.5 eV on Fe and 1 eV on Cr)", "program": "dft", "known_error": "On oxides and halides with a U in our tests, it told rightly whether a magnet has a net moment or is an antiferromagnet in 158 of 184, missed measured ordered moments by 0.3 μB on average, and gave an order to 10 of 11 that really have none. Its competing phases and elements may have used one too. Put on one zero, their energies agreed within 0.13 meV per atom in nine of ten, but about one magnetic run in fifty ended in another state."}, "notes": ["The moments are spins alone, and a site's is that within a sphere whose radius is about 0.4 of its atom's shortest bond.", "A label such as Cr1 counts that element's sites, in the structure's order.", "In our tests on oxides, the gap in r²SCAN with a U missed measured ones by 0.5 eV on average, and was about as often too wide as too narrow.", "With a U, an order of the d orbitals can distort a crystal far more than it really does."], "caution": "Some of these results are doubtful; see the notes after them.", "values": {"magnetic_order": "antiferromagnetic", "kind_of_order_is_decided_in_this_method": true, "net_moment_μB_per_formula_unit": 0.0, "site_moments_μB": {"Fe": [3.31, -3.31], "Cr1": [2.45, -2.45], "Cr4": [2.44, -2.44], "Cr3": [2.44, -2.44], "Cr7": [2.45, -2.45], "Cr6": [2.43, -2.43], "Cr5": [2.43, -2.43], "Cr8": [2.44, -2.44], "Cr2": [2.44, -2.44], "O11": [0.03, -0.03], "O8": [0.03, -0.03], "O12": [0.04, -0.04]}, "list_of_orders": [{"order": "the ground state's order (spins opposed in 5/8 of the Cr–Cr pairs at 2.96 Å, 3/4 of the Cr–Fe pairs at 3.47 Å and half at 3.50 Å)", "energy_meV_per_magnetic_atom": -27}, {"order": "spins opposed in 54% of the Cr–Cr pairs at 2.96 Å, all of the Cr–Fe pairs at 3.47 Å and 1/4 at 3.50 Å", "energy_meV_per_magnetic_atom": -26}, {"order": "spins opposed in 7/12 of the Cr–Cr pairs at 2.96 Å, 7/8 of the Cr–Fe pairs at 3.47 Å and half at 3.50 Å", "energy_meV_per_magnetic_atom": -26}, {"order": "Cr opposed to Fe (spins opposed in none of the Cr–Cr pairs at 2.96 Å, all of the Cr–Fe pairs at 3.47 Å and all at 3.50 Å)", "energy_meV_per_magnetic_atom": -13.1}, {"order": "parallel spins", "energy_meV_per_magnetic_atom": 0}]}, "structure": {"cell": {"a": 5.885, "b": 5.918, "c": 10.215, "alpha": 89.81, "beta": 73.47, "gamma": 60.21}, "sites": [["Mg", "1a", 0, 0, 0], ["Mg", "1a", 0.0024, 0.5003, 0.4988], ["Mg", "1a", 0.7539, 0.6265, 0.8742], ["Fe", "1a", 0.7487, 0.1226, 0.3752], ["Cr", "1a", 0.3737, 0.813, 0.4382], ["Cr", "1a", 0.3752, 0.0623, 0.1853], ["Cr", "1a", 0.3764, 0.064, 0.6884], ["Cr", "1a", 0.3774, 0.3136, 0.9369], ["Cr", "1a", 0.3781, 0.5625, 0.1864], ["Cr", "1a", 0.3776, 0.5656, 0.6881], ["Cr", "1a", 0.8772, 0.0652, 0.6871], ["Cr", "1a", 0.8783, 0.5601, 0.1864], ["O", "1a", 0.1336, 0.7074, 0.5699], ["O", "1a", 0.135, 0.2067, 0.0661], ["O", "1a", 0.1381, 0.6585, 0.0662], ["O", "1a", 0.1387, 0.931, 0.7961], ["O", "1a", 0.1401, 0.1597, 0.5666], ["O", "1a", 0.1414, 0.4289, 0.2947], ["O", "1a", 0.161, 0.4213, 0.8055], ["O", "1a", 0.1619, 0.9182, 0.3049], ["O", "1a", 0.5929, 0.206, 0.069], ["O", "1a", 0.5937, 0.7086, 0.5683], ["O", "1a", 0.6096, 0.2005, 0.5815], ["O", "1a", 0.6128, 0.4695, 0.308], ["O", "1a", 0.6154, 0.6951, 0.0777], ["O", "1a", 0.6154, 0.9138, 0.304], ["O", "1a", 0.6166, 0.9683, 0.8082], ["O", "1a", 0.6195, 0.4201, 0.8071]], "relaxed_in": "r²SCAN+U (U = 2.5 eV on Fe and 1 eV on Cr)", "starting_structure": "a calculated one from the Materials Project"}, "ground_state": {"method": "r²SCAN+U", "program": "dft", "energy_above_hull_meV_per_atom": 0}, "notes_on_the_results": {"notes": ["By their coarse meshes of k-points, the list's energies can be several meV off.", "The crystal's relaxation began in space group R3m with 28 atoms in the primitive cell, and didn't keep that symmetry.", "Spins are opposed in all of the Cr2–Cr4 pairs at 2.94 Å and in all of the Cr1–Cr6 pairs at 2.94 Å.", "This is the lowest state found from 63 collinear starts. The list's distances and energies, per Fe or Cr atom, are from rougher runs with fewer k-points, on the structure relaxed from parallel spins. With the two compared states relaxed and with the full k-points, this state lies 30 meV per Fe or Cr atom below parallel spins. The list leaves out further states, from −26 up.", "The electrons with a U may settle in several states, and this is the lowest that a search found in this cell. The orbitals with a U have less symmetry than the starting structure, and the atoms were free to follow. A run that starts from free atoms' orbitals, with high parallel spins, ends instead in a metal. That lies 26 meV per atom above the lowest state that a search of the orbitals finds, with both on a starting guess that a learned potential had relaxed and DFT hadn't."]}}